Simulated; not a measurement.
{"formula": "BaLaMn2O6", "space_group": "P4/mmm", "property": "magnetic ground state among collinear orders", "method": {"name": "r²SCAN", "program": "dft", "known_error": "On oxides and halides that come out as metals without a U in our tests, it told rightly whether a magnet has a net moment or is an antiferromagnet in 25 of 44, and gave moments to 32 of 38 that have no magnetic order. Its competing phases and elements may have used any of our builds. Put on one zero, their energies agreed within 0.13 meV per atom in nine of ten, but about one magnetic run in fifty ended in another state."}, "notes": ["The moments are spins alone, and a site's is that within a sphere whose radius is about 0.4 of its atom's shortest bond.", "A label such as O1 counts that element's sites, in the structure's order.", "The polarisation is averaged over about 0.1 eV.", "Without a U, r²SCAN can turn an insulating oxide or halide with moments into a metal.", "r²SCAN can give a metal moments that are too large, or that the real one lacks, and can choose the wrong order."], "caution": "Some of these results are doubtful; see the notes after them.", "structure": {"cell": {"a": 3.9, "c": 7.804}, "sites": [["Ba", "1a", 0, 0, 0], ["La", "1b", 0, 0, 0.5], ["Mn", "2h", 0.5, 0.5, 0.2519], ["O", "1c", 0.5, 0.5, 0], ["O", "1d", 0.5, 0.5, 0.5], ["O", "4i", 0, 0.5, 0.2686]], "relaxed_in": "r²SCAN", "starting_structure": "a calculated one from the Materials Project"}, "values": {"magnetic_order": "ferromagnetic", "kind_of_order_is_decided_in_this_method": true, "net_moment_μB_per_formula_unit": 7.0, "magnetisation_T": 0.69, "site_moments_μB": {"Mn": 3.0, "O1": 0.05}, "spin_polarisation_at_fermi_level_percent": 100, "whole_band_gap_of_the_insulating_spin_eV": 2.4, "list_of_orders": [{"order": "parallel spins", "energy_meV_per_magnetic_atom": 0}, {"order": "spins opposed in none of the Mn–Mn pairs at 3.87 Å, none at 3.90 Å and all at 3.93 Å", "energy_meV_per_magnetic_atom": 22}, {"order": "spins opposed in all of the Mn–Mn pairs at 3.87 Å, none at 3.90 Å and all at 3.93 Å", "energy_meV_per_magnetic_atom": 33}, {"order": "spins opposed in all of the Mn–Mn pairs at 3.87 Å, none at 3.90 Å and none at 3.93 Å", "energy_meV_per_magnetic_atom": 35}, {"order": "spins opposed in all of the Mn–Mn pairs at 3.87 Å, all at 3.90 Å and all at 3.93 Å", "energy_meV_per_magnetic_atom": 278}]}, "measured": ["Measured: saturation moment per atom 0.6 μB (A-site ordered perovskite, tetragonal, in 5 T field, magnetization)."], "ground_state": {"method": "r²SCAN", "program": "dft", "energy_above_hull_meV_per_atom": 3}, "notes_on_the_results": {"notes": ["By their coarse meshes of k-points, the list's energies can be several meV off.", "Learned potentials relaxed some other structures of this formula and put them higher, and DFT didn't calculate them, so one may still be lower.", "The pairs that O bridges at over 140° are Mn–O–Mn at 3.87 to 3.93 Å (172 to 180°).", "This is the lowest state found from 13 collinear starts. The list's distances and energies, per Mn, are from rougher runs with fewer k-points, on the structure relaxed from parallel spins. With the two compared states relaxed and with the full k-points, the best other state of short period (spins opposed in all of the pairs at 3.87 Å, none at 3.90 Å and all at 3.93 Å) lies 21 meV per Mn higher. An order that turns over less often, as with two layers up and two down, or unevenly, as with one spin in four, lies closer to parallel spins, at +19.1 meV per Mn with the full k-points, but isn't counted as the best other state. The list leaves out further states, from +38 up.", "The best other state, which lay at +33 meV per Mn in the rougher runs, has relaxed into a structure that differs from the ground state's by a strain of up to 1.8%. A start with parallel spins that is relaxed from there reaches no clearly lower form.", "The Mn ions lie on a symmetry axis and, by a rough count from the net moment, may have their d level partly filled, and no run started from a Jahn–Teller distortion that alternates from ion to ion. So r²SCAN could have missed a gap that needs such a distortion, or an order of the orbitals or charges.", "It is a half-metal, with its gap in the minority spin."]}}